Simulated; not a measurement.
{"formula": "Nb2AuAl3", "space_group": "P6_3/mmc", "property": "electric field gradients and quadrupole couplings", "method": {"name": "r²SCAN", "program": "dft", "known_error": "These runs use's own PAW data, which differ from the ground state's."}, "notes": ["The gradients are for atoms at rest. Vzz is the tensor's principal value of largest size. A coupling is the size of eQVzz/h, for the isotope's tabulated quadrupole moment Q (Stone, IAEA, INDC(NDS)-0833, 2021).", "Spin–orbit coupling is left out, which can move the gradients at and beside Au. In our tests it moved some heavy elements' by next to nothing, and Bi's in Bi₂Se₃ by over half."], "caution": "Some of these results are doubtful; see the notes after them.", "values": {"sites": {"Nb": {"Vzz_1e21_V_per_m2": -5.37, "asymmetry": 0.0, "isotope": "93Nb", "quadrupole_coupling_size_MHz": 41.5, "highest_NQR_line_MHz": 6.92}, "Au": {"Vzz_1e21_V_per_m2": 4.21, "asymmetry": 0.0, "Vzz_axis": "along c", "isotope": "197Au", "quadrupole_coupling_size_MHz": 55.6, "highest_NQR_line_MHz": 27.8}, "Al": {"Vzz_1e21_V_per_m2": 0.28, "asymmetry": 0.47, "isotope": "27Al", "quadrupole_coupling_size_MHz": 0.99, "highest_NQR_line_MHz": 0.286}}}, "structure": {"cell": {"a": 5.213, "c": 8.15}, "sites": [["Nb", "4f", "1/3", "2/3", 0.0732], ["Au", "2a", 0, 0, 0], ["Al", "6h", 0.8276, 0.6552, 0.25]], "relaxed_in": "r²SCAN", "starting_structure": "a calculated one from the Open Quantum Materials Database"}, "ground_state": {"method": "r²SCAN", "program": "dft", "energy_above_hull_meV_per_atom": 0, "magnetic_order": "none"}, "notes_on_the_results": {"notes": ["At Au, a coarser mesh of k-points changes the gradient by 7%.", "By Löwdin's projections in the DFT code, Au's d orbitals hold 9.49 electrons, and dxy + dx²−y² − (dxz + dyz)/2 − dz² is +0.03, with z along the axis of Vzz. These counts move charge from anions to cations, so they compare only between sites with like neighbours, and to about 0.03 electron. A positive imbalance makes Vzz more positive, but uneven p orbitals, which aren't counted, often outweigh it.", "The gradient at Au is less sure than the known error says. Those of linear gold(I) were 11 to 38% too small, and those of square-planar gold(III) up to 1.9 mm/s off, most of all where the measured one is near zero.", "At Nb and Al, a coarser mesh of k-points may change the gradient by up to a quarter, or by 0.04 × 10²¹ V/m² where it is small."]}, "run_times": {"this_property": ["r²SCAN single point with electric field gradients (12 atoms, 1,152 k-points): 25 s on 4 vCPUs (Intel Xeon).", "r²SCAN single point with electric field gradients on a coarser k-mesh as a check (12 atoms, 600 k-points): 10 s on 4 vCPUs (Intel Xeon).", "r²SCAN single point (12 atoms, 600 k-points): 13 s on 4 vCPUs (AMD EPYC).", "Together these used 3.2 vCPU-minutes."]}}